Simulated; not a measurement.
{"formula": "Y6NiSb2", "space_group": "P-62m", "property": "Mössbauer parameters", "of": {"nucleus": "121Sb"}, "method": {"name": "r²SCAN+rVV10", "program": "dft", "known_error": "In our tests its isomer shifts missed 16 measured ones by 0.5 mm/s on average, and its quadrupole couplings missed 83 measured ones of various elements, three of them Sb's, by 10% in the median."}, "notes": ["The parameters are for atoms at rest. Velocities are for the γ ray of 37.13 keV. The coupling is eQVzz, for the ground level's tabulated quadrupole moment Q of −543 mb (Stone, IAEA, INDC(NDS)-0833, 2021).", "The hyperfine field rests on the calculated magnetic order, leaves out its orbital and dipolar parts, and isn't given as a value. At Sb in Pd₂MnSb it was 15% too large (Phys. Rev. C 13, OSTI 7362589).", "The isomer shift is against InSb, from the density at the nucleus by a straight line that is fitted to the measured shifts of 16 sites. In our tests that line put InSb itself at +0.47 mm/s, and not at zero. How well it ranks similar crystals hasn't been tested.", "Spin–orbit coupling is left out, which can move the gradients at and beside Sb. In our tests it moved some heavy elements' by next to nothing, and Bi's in Bi₂Se₃ by over half.", "The gradients are those of the magnetic state, whose order, uneven filling of the orbitals or slight distortion can give a site a gradient or an asymmetry that the structure's symmetry forbids.", "The remaining notes are on the crystal's structure and ground state.", "r²SCAN+rVV10 can give a metal moments that are too large, or that the real one lacks, and can choose the wrong order."], "structure": {"cell": {"a": 8.273, "c": 4.066}, "sites": [["Y", "3f", 0.4058, 0, 0], ["Y", "3g", 0.7622, 0, 0.5], ["Ni", "1a", 0, 0, 0], ["Sb", "2d", "1/3", "2/3", 0.5]], "relaxed_in": "r²SCAN+rVV10", "starting_structure": "a calculated one from the Alexandria database"}, "values": {"sites": {"Sb": {"isomer_shift_mm_per_s": 1.74, "quadrupole_coupling_mm_per_s": 1.78, "Vzz_1e21_V_per_m2": -4.07, "asymmetry": 0, "Vzz_axis": "along c", "contact_hyperfine_field_T": null}}}, "ground_state": {"method": "r²SCAN+rVV10", "program": "dft", "energy_above_hull_meV_per_atom": 9, "magnetic_order": "ferromagnetic"}, "notes_on_the_results": {"notes": ["At Sb the calculation gives a contact hyperfine field of +3.4 T, counted as positive along the crystal's net spin moment.", "By Löwdin's projections, Sb's valence shell holds 1.50 s and 3.94 p electrons, of which the p orbital along the axis of Vzz holds 1.33 electrons, and the two across it 1.31 each on average. These counts move charge from anions to cations, so they compare only between sites with like neighbours, and to about 0.03 electron. In our tests an imbalance of under 0.2 electron followed the gradient poorly. In a few test crystals an s electron was worth about −19 mm/s of shift, and a p electron +1."]}, "run_times": {"this_property": ["r²SCAN+rVV10 single point with electric field gradients, 2 runs (9 atoms, spin-polarised): 81 s (1,024 k-points) and 2.0 min (2,000 k-points) on 16 vCPUs (AMD EPYC).", "r²SCAN+rVV10 single point (9 atoms, 432 k-points, spin-polarised): 43 s on 16 vCPUs (AMD EPYC).", "Together these used 66 vCPU-minutes."]}}